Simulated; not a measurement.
{"formula": "Al4C2SeS", "space_group": "I-4", "property": "elastic stiffness", "method": {"name": "r²SCAN, from the stresses under strains of about 1% with the atoms relaxed, at 0 K", "program": "dft", "known_error": "In our tests of r²SCAN on semiconductors and insulators without moments, the bulk modulus was typically 6% from the measured one (167 crystals), and the shear modulus 4%, mostly too high (57)."}, "notes": ["The constants are the independent ones, in Voigt's notation, with x along a and y in the plane of a and b.", "The first three moduli are a polycrystal's, as Hill's means of Reuss's and Voigt's bounds, and they give the sound speeds and the Debye temperature. The hydrostatic bulk modulus is a single crystal's, in the limit of zero pressure. The minimum conductivity is Cahill's estimate of what vibrations alone would carry in the same solid fully disordered, at high temperature, and isn't the crystal's.", "An elastically stable crystal can still have unstable vibrations.", "The remaining notes are on the crystal's structure and ground state.", "The gap in r²SCAN is typically 20 to 30% too narrow, by our tests."], "values": {"bulk_modulus_GPa": 115, "shear_modulus_GPa": 71.3, "young_modulus_GPa": 177, "poisson_ratio": 0.24, "elastically_stable": true, "elastic_constants_GPa": {"C11": 181, "C12": 78.3, "C13": 87.0, "C33": 171, "C44": 99.8, "C66": 86.6, "C16": 0.2}, "density_g_per_cm3": 3.19, "hydrostatic_bulk_modulus_GPa": 115, "bulk_modulus_bounds_GPa": [115, 115], "shear_modulus_bounds_GPa": [66.7, 75.9], "universal_anisotropy_index": 0.69, "bulk_over_shear_modulus": 1.62, "young_moduli_along_x_y_z_GPa": [128, 128, 112], "linear_compressibilities_along_x_y_z_per_TPa": [2.88, 2.88, 2.92], "longitudinal_sound_speed_km_per_s": 8.12, "transverse_sound_speed_km_per_s": 4.73, "mean_sound_speed_km_per_s": 5.25, "debye_temperature_K": 622, "minimum_lattice_thermal_conductivity_W_per_m_K": 1.6}, "structure": {"cell": {"a": 5.099, "c": 9.741}, "sites": [["Al", "8g", 0.1685, 0.2448, 0.1273], ["C", "2a", 0, 0, 0], ["C", "2c", 0, 0.5, 0.25], ["Se", "2b", 0, 0, 0.5], ["S", "2d", 0, 0.5, 0.75]], "relaxed_in": "r²SCAN", "starting_structure": "a calculated one from the Open Quantum Materials Database"}, "ground_state": {"method": "r²SCAN", "program": "dft", "energy_above_hull_meV_per_atom": 7, "magnetic_order": "none"}, "run_times": {"this_property": ["r²SCAN relaxation in a fixed cell for the elastic constants, 2 runs (8 atoms, 128 k-points, 4 steps): 24 s each on 4 vCPUs (AMD EPYC).", "r²SCAN relaxation in a fixed cell for the elastic constants, 2 runs (8 atoms, 128 k-points, 5 steps): 22 to 25 s each on 16 vCPUs.", "Together these used 16 vCPU-minutes."]}}